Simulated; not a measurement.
{"material": "Pmmn Cu₃Sn(100) on Fd-3m NdMg₂(111)", "family": "joints between two conductors", "design": {"substrate": "NdMg2", "film": "Cu3Sn", "fit": 1}, "method": "One abrupt interface between two stoichiometric slabs in vacuum, at 0 K, with the film strained to the substrate. Indices are on the axes of each space group's standard setting. Each crystal was relaxed beforehand in r²SCAN+rVV10 in VASP. The learned potential PET-MAD ranked its faces and endings, and with D3 chose the arrangement, and but for magnetic metals and some other magnets set the film's thinning and inner displacements and each slab's far face, which DFT holds as they are. r²SCAN+rVV10 in our DFT code (PAW, 480 eV, dipole correction) relaxed up to 6 Å on each side of the interface, and the same atoms of each slab alone, for up to three pairs of endings. The values are those of the pair with the highest work of separation less the cost of its two cuts, which is the potential's less what the bare slabs gain in DFT.", "check_against_measurements": {"summary": "The works were compared with published values for 30 pairs. The 6 pairs of solid elements, whose values rest on estimated surface energies, were 0.27 J/m² off (root mean square), but the 24 of a metal on a carbide, nitride or boride, mostly measured as liquid drops and then raised by 28% (the median by which the solid metals' calculated surface energies exceed their liquids' measured surface tensions), were 1.3 J/m² too high on average, and their differences hardly beat predicting none (1.15 against 1.26 J/m²). The work functions of 41 faces, nearly all of elements, were 0.31 eV off, and 0.11 eV too low on average. Works between other compounds, and the distance, are unchecked. About a fifth of the library was added after this comparison: most of its magnets, ordered alloys and semimetals, every crystal of over 24 atoms, and those with Pr, Nd or a noble gas.", "properties": {"work of separation": {"bar": "missed, with an error in a change of 1.18 J/m², against a bar of 0.45 and 1.44 for predicting no change", "least_change_taken_as_resolved": "1.45 J/m²"}, "contact potential": {"bar": "missed, with an error in a change of 0.41 eV, against a bar of 0.30 and 0.82 for predicting no change", "least_change_taken_as_resolved": "0.45 eV"}}}, "warnings": ["The 4f electrons of Nd are held in the core, as for a trivalent atom, by pslibrary's PAW files with an added f projector that was set by agreement with VASP.", "Nothing tests how far the two crystals would react in time, or whether this interface could be grown. Other faces, endings or oxygen contents can give very different values."], "substrate": {"formula": "NdMg2", "space_group": "Fd-3m", "lattice_lengths_A": [8.653, 8.653, 8.653], "face": "(111)", "cells_in_the_ending": 1, "outer_planes_before_relaxing": "Nd, Mg at 0.6 Å, Nd at 1.2 Å", "on_the_relaxed_bare_face": "each element's outermost atom lies at a depth of 0.0 Å for Nd and 0.3 Å for Mg", "bare_work_function_eV": 3.28}, "film": {"formula": "Cu3Sn", "space_group": "Pmmn", "lattice_lengths_A": [4.282, 5.459, 4.757], "face": "(100)", "cells_in_the_ending": 1, "outer_planes_before_relaxing": "Cu₃Sn, Cu₃Sn at 2.1 Å", "on_the_relaxed_bare_face": "each element's outermost atom lies at a depth of 0.0 Å for Sn and 0.3 Å for Cu", "note": "The lattice lengths are the unstrained crystal's, and the bare levels the strained film's.", "bare_work_function_eV": 4.7}, "fit": "4 cells of Cu₃Sn(100) on 3 of NdMg₂(111), with [01-2] along [1-21], in 97.3 Å² and 150 atoms; the film is strained by −2.9% and −3.5% in the plane and +3.8% along its normal", "values": {"work_of_separation_J_per_m2": 2.21, "shortest_distance_across_A": 2.72, "contact_potential_eV": 1.42}, "standard_errors": {}, "definitions": {"work_of_separation_J_per_m2": "The energy to part the interface into two relaxed slabs, with the film still strained.", "shortest_distance_across_A": "The shortest distance between an atom of the substrate and one of the film.", "contact_potential_eV": "The film's work function less the substrate's, on the bare faces that join."}, "search": ["the learned potential PET-MAD, with D3's dispersion, relaxed 32 placings of 2 pairs of endings, and has a work of separation of 2.21 J/m² for this one", "NdMg₂ ends, before relaxing and in one cell of its face, in Nd, Mg at 0.6 Å, Nd at 1.2 Å", "Cu₃Sn ends, before relaxing and in one cell of its face, in Cu₃Sn, Cu₃Sn at 2.1 Å", "the potential has no spin, and was given La in place of Nd"], "other_endings": ["in the same DFT with NdMg₂ ending in Mg₃, Nd at 1.9 Å, Mg at 2.5 Å, which ranks 0.30 J/m² behind: contact potential +0.82 eV and work of separation 1.91 J/m², with a bare work function of 3.88 eV for NdMg₂ and Cu–Mg nearest across (its joined cell's furthest atom, of Sn, moved 0.83 Å)"], "bonding": "shortest distance across 2.72 Å (Cu–Mg, the film's atom first); contacts within 1.17 times their covalent radii and 0.7 Å of both atoms' shortest: Cu–Mg 7.2 per nm² at 2.72–3.08 Å, Cu–Nd 13.4 per nm² at 2.73–3.27 Å, Sn–Mg 3.1 per nm² at 2.97–3.25 Å, Sn–Nd 9.3 per nm² at 3.19–3.45 Å", "structure": {"cell_A": [[0.0, 10.598, 0.0], [-9.178, -5.299, 0.0], [0.0, 0.0, 40.32]], "symbols": "Mg Mg Mg Nd Mg Nd Mg Mg Mg Nd Mg Nd Mg Mg Mg Nd Mg Nd Mg Mg Mg Nd Mg Nd Mg Mg Mg Nd Mg Nd Mg Mg Mg Nd Mg Nd Mg Mg Mg Nd Mg Nd Mg Mg Mg Nd Mg Nd Mg Mg Mg Nd Mg Nd Cu Cu Cu Sn Cu Cu Cu Sn Cu Cu Cu Sn Cu Cu Cu Sn Cu Cu Cu Sn Cu Cu Cu Sn Cu Cu Cu Sn Cu Cu Cu Sn Cu Cu Cu Sn Cu Cu Cu Sn Cu Cu Cu Sn Cu Cu Cu Sn Cu Cu Cu Sn Cu Cu Cu Sn Cu Cu Cu Sn Cu Cu Cu Sn Cu Cu Cu Sn Cu Cu Cu Sn Cu Cu Cu Sn Cu Cu Cu Sn Cu Cu Cu Sn Cu Cu Cu Sn Cu Cu Cu Sn Cu Cu Cu Sn", "substrate_atoms": 54, "positions_from_the_learned_potential_A": [[-1.55, 0.88, 6.9], [-4.59, 0.88, 6.9], [-3.07, 3.52, 6.9], [-6.13, 3.53, 8.72], [-3.06, 1.76, 9.38], [-0.01, 0.0, 9.92], [-4.59, 2.65, 11.88], [-1.53, 2.65, 11.88], [-3.06, 0.0, 11.88], [-0.0, 0.0, 13.75], [-6.12, 3.53, 14.37], [-3.06, 1.77, 15.09], [-7.55, 4.37, 17.0], [-4.54, 4.53, 16.83], [-6.18, 1.68, 16.83], [-2.98, 1.72, 18.21], [-6.39, -0.09, 19.66], [-5.28, 3.08, 19.7], [-4.61, 6.18, 6.9], [-7.65, -4.42, 6.9], [-6.13, -1.78, 6.9], [-0.01, 3.53, 8.72], [-6.12, 7.06, 9.38], [-3.07, 5.3, 9.92], [-7.65, -2.65, 11.88], [-4.59, -2.65, 11.88], [-6.12, 5.3, 11.88], [-3.06, 5.3, 13.75], [0.0, 3.53, 14.37], [-6.11, 7.07, 15.01], [-1.56, 4.56, 16.84], [-7.73, -0.91, 17.03], [-9.07, -3.6, 16.8], [-6.22, 6.98, 19.18], [-0.0, 0.0, 19.43], [-0.65, 3.23, 19.71], [-7.67, 0.88, 6.9], [-1.54, 6.18, 6.9], [-0.01, 8.82, 6.9], [-3.07, -1.77, 8.72], [-0.01, 7.06, 9.38], [-6.12, 0.0, 9.92], [-1.53, 7.95, 11.88], [-7.65, 2.65, 11.88], [0.0, 5.3, 11.88], [-6.12, 0.0, 13.75], [-3.06, 8.83, 14.37], [-9.17, 1.77, 15.0], [-4.72, -0.92, 16.84], [-1.41, 9.67, 16.8], [-3.07, 7.16, 17.03], [-9.12, 1.92, 19.12], [-3.09, 5.62, 19.68], [-3.11, -1.05, 19.73], [-4.48, -0.83, 33.07], [-2.22, 0.42, 33.07], [-9.11, 4.39, 33.07], [-2.22, 8.38, 33.42], [-0.71, 0.4, 30.93], [-2.93, -0.91, 30.94], [-0.73, 8.41, 30.94], [-2.98, 1.75, 30.92], [-4.47, -0.81, 28.74], [-2.24, 0.41, 28.73], [-9.11, 4.38, 28.73], [-2.23, 8.37, 28.71], [-0.73, 0.33, 26.56], [-2.96, -0.89, 26.54], [-0.65, 8.4, 26.53], [-2.98, 1.76, 26.57], [-4.52, -0.88, 24.37], [-2.18, 0.45, 24.4], [-9.06, 4.36, 24.13], [-2.17, 8.32, 24.38], [-0.73, 0.43, 22.06], [-2.97, -0.8, 22.47], [-0.8, 8.49, 21.94], [-2.96, 1.76, 21.65], [-6.77, 5.79, 33.07], [-4.52, 7.05, 33.07], [-2.22, 5.72, 33.07], [-4.51, 4.41, 33.42], [-3.0, 7.02, 30.93], [-5.23, 5.71, 30.94], [-3.03, 4.44, 30.94], [-5.28, -2.22, 30.92], [-6.76, 5.81, 28.74], [-4.53, 7.04, 28.73], [-2.23, 5.7, 28.73], [-4.52, 4.39, 28.71], [-3.05, 6.95, 26.51], [-5.28, 5.75, 26.54], [-2.96, 4.43, 26.56], [-5.27, -2.21, 26.52], [-6.76, 5.76, 24.1], [-4.55, 7.07, 24.24], [-2.15, 5.68, 24.2], [-4.49, 4.46, 24.39], [-3.01, 7.13, 21.95], [-5.15, 5.65, 21.95], [-3.01, 4.36, 22.12], [-5.32, -2.2, 21.96], [-2.18, 3.14, 33.07], [-9.11, -0.9, 33.07], [-6.81, -2.23, 33.07], [-9.1, -3.54, 33.42], [-7.59, -0.93, 30.93], [-0.64, 3.06, 30.94], [-7.61, -3.51, 30.94], [-0.69, 5.73, 30.92], [-2.17, 3.16, 28.74], [-9.12, -0.91, 28.73], [-6.82, -2.25, 28.73], [-9.11, -3.56, 28.71], [-7.61, -0.96, 26.49], [-0.66, 3.11, 26.55], [-7.55, -3.51, 26.55], [-0.69, 5.76, 26.51], [-2.21, 3.13, 24.42], [-9.09, -0.87, 24.35], [-6.8, -2.24, 24.25], [-9.05, -3.59, 24.41], [-7.69, -0.99, 21.89], [-0.73, 3.09, 22.47], [-7.73, -3.51, 21.97], [-0.72, 5.76, 21.89], [-9.07, 1.82, 33.07], [-6.81, 3.07, 33.07], [-4.52, 1.74, 33.07], [-6.81, 0.43, 33.42], [-5.3, 3.04, 30.93], [-7.52, 1.74, 30.94], [-5.32, 0.46, 30.94], [-7.57, 4.4, 30.92], [-9.05, 1.84, 28.74], [-6.83, 3.06, 28.73], [-4.52, 1.73, 28.73], [-6.82, 0.42, 28.71], [-5.33, 2.99, 26.52], [-7.56, 1.77, 26.51], [-5.3, 0.45, 26.51], [-7.57, 4.44, 26.48], [-9.04, 1.8, 24.19], [-6.89, 3.1, 24.33], [-4.4, 1.65, 24.32], [-6.79, 0.46, 24.23], [-5.31, 2.99, 22.47], [-7.45, 1.7, 21.91], [-5.22, 0.48, 22.07], [-7.54, 4.38, 21.67]], "relaxed_positions_A": [[-1.55, 0.88, 6.9], [-4.59, 0.88, 6.9], [-3.07, 3.52, 6.9], [-6.13, 3.53, 8.72], [-3.06, 1.76, 9.38], [-0.01, 0.0, 9.92], [-4.59, 2.65, 11.88], [-1.53, 2.65, 11.88], [-3.06, 0.0, 11.88], [0.0, 0.0, 13.75], [-6.12, 3.53, 14.37], [-3.08, 1.78, 14.84], [-7.59, 4.39, 16.99], [-4.57, 4.51, 16.82], [-6.19, 1.71, 16.82], [-3.01, 1.76, 18.04], [-6.37, -0.1, 19.66], [-5.49, 3.2, 19.72], [-4.61, 6.18, 6.9], [-7.65, -4.42, 6.9], [-6.13, -1.78, 6.9], [-0.01, 3.53, 8.72], [-6.12, 7.06, 9.38], [-3.07, 5.3, 9.92], [-7.65, -2.65, 11.88], [-4.59, -2.65, 11.88], [-6.12, 5.3, 11.88], [-3.06, 5.3, 13.75], [0.0, 3.53, 14.37], [-6.12, 7.08, 14.99], [-1.56, 4.53, 16.83], [-7.71, -0.9, 16.98], [-9.1, -3.59, 16.79], [-6.21, 6.94, 19.16], [-0.04, 0.02, 19.5], [-0.4, 3.32, 19.74], [-7.67, 0.88, 6.9], [-1.54, 6.18, 6.9], [-0.01, 8.82, 6.9], [-3.07, -1.77, 8.72], [-0.01, 7.06, 9.38], [-6.12, 0.0, 9.92], [-1.53, 7.95, 11.88], [-7.65, 2.65, 11.88], [0.0, 5.3, 11.88], [-6.12, 0.0, 13.75], [-3.06, 8.83, 14.37], [-9.19, 1.77, 14.98], [-4.7, -0.91, 16.84], [-1.45, 9.69, 16.79], [-3.08, 7.13, 16.98], [-9.13, 1.92, 19.11], [-3.07, 5.56, 19.64], [-3.09, -1.3, 19.75], [-4.5, -0.81, 33.06], [-2.25, 0.44, 33.05], [-9.13, 4.41, 33.06], [-2.25, 8.4, 33.4], [-0.74, 0.41, 30.92], [-2.96, -0.9, 30.92], [-0.76, 8.43, 30.93], [-3.01, 1.77, 30.91], [-4.49, -0.79, 28.73], [-2.26, 0.43, 28.71], [-9.14, 4.39, 28.71], [-2.25, 8.38, 28.69], [-0.75, 0.35, 26.54], [-2.98, -0.87, 26.51], [-0.69, 8.43, 26.48], [-3.0, 1.79, 26.58], [-4.54, -0.84, 24.34], [-2.2, 0.45, 24.42], [-9.12, 4.38, 24.17], [-2.23, 8.35, 24.3], [-0.78, 0.48, 22.08], [-3.0, -0.66, 22.43], [-0.86, 8.53, 21.88], [-2.97, 1.78, 21.3], [-6.8, 5.81, 33.06], [-4.54, 7.06, 33.05], [-2.25, 5.74, 33.06], [-4.54, 4.42, 33.4], [-3.03, 7.04, 30.92], [-5.25, 5.73, 30.92], [-3.05, 4.45, 30.93], [-5.3, -2.2, 30.91], [-6.79, 5.83, 28.73], [-4.56, 7.05, 28.71], [-2.25, 5.72, 28.71], [-4.55, 4.41, 28.69], [-3.06, 6.98, 26.48], [-5.29, 5.79, 26.51], [-2.99, 4.48, 26.53], [-5.29, -2.18, 26.52], [-6.79, 5.8, 24.13], [-4.59, 7.08, 24.22], [-2.2, 5.69, 24.19], [-4.53, 4.46, 24.34], [-3.07, 7.05, 21.99], [-5.19, 5.66, 21.87], [-3.05, 4.33, 22.09], [-5.34, -2.18, 21.94], [-2.21, 3.16, 33.06], [-9.13, -0.88, 33.05], [-6.84, -2.21, 33.06], [-9.13, -3.52, 33.4], [-7.62, -0.91, 30.92], [-0.67, 3.08, 30.92], [-7.64, -3.49, 30.93], [-0.72, 5.75, 30.91], [-2.2, 3.18, 28.73], [-9.15, -0.9, 28.71], [-6.84, -2.23, 28.71], [-9.14, -3.54, 28.69], [-7.63, -0.94, 26.47], [-0.67, 3.14, 26.52], [-7.57, -3.48, 26.51], [-0.7, 5.79, 26.5], [-2.25, 3.15, 24.44], [-9.13, -0.86, 24.3], [-6.83, -2.22, 24.24], [-9.09, -3.56, 24.36], [-7.69, -0.94, 22.01], [-0.86, 3.08, 22.43], [-7.75, -3.47, 21.91], [-0.75, 5.78, 21.88], [-9.09, 1.84, 33.06], [-6.84, 3.09, 33.05], [-4.54, 1.76, 33.06], [-6.83, 0.45, 33.4], [-5.32, 3.06, 30.92], [-7.55, 1.75, 30.92], [-5.35, 0.48, 30.93], [-7.6, 4.42, 30.91], [-9.08, 1.86, 28.73], [-6.85, 3.08, 28.71], [-4.55, 1.74, 28.71], [-6.84, 0.44, 28.69], [-5.36, 3.0, 26.5], [-7.58, 1.81, 26.48], [-5.32, 0.47, 26.5], [-7.58, 4.46, 26.49], [-9.09, 1.83, 24.13], [-6.91, 3.12, 24.27], [-4.44, 1.67, 24.36], [-6.83, 0.48, 24.21], [-5.24, 2.94, 22.44], [-7.45, 1.7, 21.83], [-5.2, 0.5, 22.06], [-7.59, 4.4, 21.81]], "largest_force_eV_per_A": 0.029}, "run_times": ["structure search with the learned potential PET-MAD and D3 (150 atoms): 343 s on 16 vCPUs (AMD EPYC).", "r²SCAN+rVV10 relaxation of a slab in our DFT code, 5 runs (54 to 150 atoms): 48 to 971 s each on 16 vCPUs (AMD EPYC).", "r²SCAN+rVV10 single point of a slab in our DFT code, 2 runs (150 atoms): 272 to 411 s each on 60 vCPUs (AMD EPYC).", "r²SCAN+rVV10 single point of a slab in our DFT code, 3 runs (54 to 96 atoms): 64 to 379 s each on 16 vCPUs (AMD EPYC, Intel Xeon)."]}